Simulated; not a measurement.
{"formula": "Pb2PaZrO8", "space_group": "Cmmm", "property": "relaxed structure and formation energy", "method": {"name": "r²SCAN", "program": "dft", "known_error": "On compounds of Pa to Cm in our tests, with or without rVV10, it missed over 50 measured formation enthalpies by 0.07 to 0.08 eV per atom and 147 volumes by 2.2% on average. Its competing phases and elements may have used any of our builds. Put on one zero, their energies agreed within 0.13 meV per atom in nine of ten, but about one magnetic run in fifty ended in another state."}, "notes": ["A learned potential took the relaxation's first steps, and DFT finished it. No distortion of lower symmetry was looked for, except any that an order of spins or orbitals brings, so the crystal may be unstable against one.", "The values with spin–orbit coupling rest on a further run, with no atom moved. All the others leave it out. With Pa to Cm we haven't tested the coupling's effect on the formation energy against measurement, and it can differ much between functionals and between programs.", "The hull is built from a list of measured and predicted phases of these elements, in the same method. Most of those were relaxed by a learned potential and then loosely by DFT, which in a few left the potential's cell as it was.", "In our tests the cohesive energies of 22 transition metals missed by 0.4 eV per atom on average, and a compound carries its elements' errors in proportion.", "In our tests the cohesive energies of Th to Cm missed by up to 1 eV per atom.", "Without spin–orbit coupling, which lowers free atoms of Tl, Pb, Bi and Po, the cohesive energy is too high.", "The states at the Fermi level are averaged over about 0.1 eV.", "A label such as O1 counts that element's sites, in the structure's order.", "Our list of phases has no other structure of this formula, so none was compared.", "Few compounds of Pa have been made, so a missing competing phase is likelier than usual.", "Protactinium has no stable isotope, so this crystal is radioactive."], "structure": {"cell": {"a": 7.137, "b": 7.185, "c": 6.875}, "sites": [["Pb", "4k", 0, 0, 0.2579], ["Pa", "2b", 0.5, 0, 0], ["Zr", "2c", 0.5, 0, 0.5], ["O", "4g", 0.1954, 0, 0], ["O", "4h", 0.2043, 0, 0.5], ["O", "8n", 0, 0.3184, 0.256]], "relaxed_in": "r²SCAN", "before_relaxation": {"source": "a calculated one from the Alexandria database", "space_group": "Cmmm", "cell": {"a": 7.242, "b": 7.302, "c": 6.913}, "sites": [["Pb", "4k", 0, 0, 0.257], ["Pa", "2b", 0.5, 0, 0], ["Zr", "2c", 0.5, 0, 0.5], ["O", "4g", 0.1975, 0, 0], ["O", "4h", 0.2052, 0, 0.5], ["O", "8n", 0, 0.3198, 0.2542]]}}, "values": {"formation_energy_eV_per_atom": -2.439, "energy_above_hull_meV_per_atom": 102, "cohesive_energy_eV_per_atom": 5.81, "band_gap_eV": 0.0, "states_at_fermi_level_per_eV_per_atom": 0.17, "unenhanced_sommerfeld_coefficient_mJ_per_K2_per_mol_of_atoms": 0.41, "density_g_per_cm3": 8.15, "volume_Å3_per_atom": 14.69, "magnetic_order": "none", "formation_energy_with_spin_orbit_eV_per_atom": -2.401, "band_gap_with_spin_orbit_eV": 0.0, "states_at_fermi_level_with_spin_orbit_per_eV_per_atom": 0.18, "dimensions_of_bonding": 3, "is_polar": false, "nearest_neighbours_Å": {"Zr–O": 2.11, "Pa–O": 2.17, "Pb–O": 2.21}, "neighbours": {"Pb": "6 O (2 at 2.21, 2 at 2.26 and 2 at 2.29 Å) [PbO₆ octahedron, angles 76 to 101°]", "Pa": "6 O (2 at 2.17 and 4 at 2.19 Å) [PaO₆ octahedron, angles 73 to 107°]", "Zr": "6 O (2 at 2.11 and 4 at 2.12 Å) [ZrO₆ octahedron, angles 76 to 104°]", "O1": "1 Pa at 2.17 Å and 2 Pb at 2.26 Å", "O2": "1 Zr at 2.11 Å and 2 Pb at 2.21 Å", "O3": "1 Zr at 2.12 Å, 1 Pa at 2.19 Å and 1 Pb at 2.29 Å"}, "shortest_distances_of_other_pairs_Å": {"Pb–Pb": 3.33, "Pa–Zr": 3.44, "Pb–Zr": 3.94, "Pb–Pa": 3.98}, "lowest_mixture_of_other_formulas": [{"formula": "PbO2", "space_group": "P4_2/mnm", "share_of_atoms": 0.375, "formation_energy_eV_per_atom": -0.964, "structure_is_from": "the Materials Project"}, {"formula": "PbPa2O6", "space_group": "P-3m1", "share_of_atoms": 0.375, "formation_energy_eV_per_atom": -3.316, "structure_is_by_analogy": true}, {"formula": "ZrO2", "space_group": "P2_1/c", "share_of_atoms": 0.25, "formation_energy_eV_per_atom": -3.742, "structure_is_from": "the Materials Project"}], "energy_above_that_mixture_meV_per_atom": 102}, "notes_on_the_results": {"notes": ["Through its 6 O, Pb shares edges with 2 Pb, and corners with 4 Pa and 4 Zr. Through its 6 O, Pa shares edges with 2 Zr, and corners with 8 Pb. Through its 6 O, Zr shares edges with 2 Pa, and corners with 8 Pb.", "The formation energy is relative to fcc Pb, tetragonal Pa, ω-Zr (lower in r²SCAN than its usual form) and O₂ molecules.", "No lower state came from starting with parallel spins.", "Its Fermi level lies about 1.1 eV above a gap of about 1.0 eV, with 1 electron between them for every 12 atoms."]}, "run_times": {"relaxation_and_ground_state": ["The learned potential PET-MAD, first guess at the structure, which DFT may not use (12 atoms): 17 s on 4 vCPUs (AMD EPYC).", "r²SCAN single point, 5 runs (12 atoms): from 9 s (96 k-points, light settings) to 30 s (72 k-points, spin-polarised) on 4 vCPUs (Intel Xeon), summing to 1.7 min.", "r²SCAN relaxation (12 atoms, 216 k-points, 7 steps): 11 s on 16 vCPUs (AMD EPYC).", "r²SCAN single point with band energies (12 atoms, 256 k-points, bands at 222 k-points): 11 s on 16 vCPUs (Intel Xeon).", "r²SCAN single point with density of states (12 atoms, 108 k-points, 864-point k-mesh for the density of states): 6 s on 16 vCPUs (Intel Xeon).", "r²SCAN+SOC single point with density of states (12 atoms, 108 k-points, 864-point k-mesh for the density of states): 21 s on 16 vCPUs (Intel Xeon).", "Together these used 21 vCPU-minutes."]}}